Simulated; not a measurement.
{"formula": "MgCd4Se5", "space_group": "R3m", "property": "phonon spectrum", "method": {"name": "harmonic phonons by finite displacements in r²SCAN+rVV10", "program": "The DFT code for the forces and phonopy 4.13 for the dynamical matrices, with our own scripts for the force constants, their interpolation and the sums", "known_error": "In our tests of r²SCAN on insulators without moments, the highest optical frequency at Γ, without any longitudinal shift, was typically 1.3% from the measured one (91 crystals) and the entropy at 298 K 1.2% (62), with nine in ten within about 6 and 4%, but one soft polar mode was 30% too low. Those tests had phonopy's usual interpolation, and not this one, which hasn't been tested against measurement. It's least sure for the softest sound waves, which it can make too stiff or too soft, and so for the displacements, above all in layers, chains or molecules."}, "notes": ["The force constants are from frozen waves at 4 distinct wavevectors, on a superlattice that is at least 8 Å across.", "The LO–TO splitting is from Born charges and ε∞ found by perturbation theory with r²SCAN.", "The optical frequencies at Γ are without the shift of the longitudinal modes.", "On a superlattice under 10 Å across the displacements may be off by 5% or more, since it has few of the long waves on which they rest.", "The sums over the modes are given whether or not the crystal survives to each temperature, and leave out anharmonicity and thermal expansion.", "An instability between the calculated wavevectors could be missed, as could a weak one to a uniform strain.", "The Debye temperature is that of a Debye spectrum with the same mean frequency, and can lie far from the usual one, which rests on the sound waves.", "Wavevectors q are in the reciprocal axes of the conventional cell.", "The remaining notes are on the crystal's structure and ground state.", "The gap in r²SCAN+rVV10 is typically 20 to 30% too narrow, by our tests."], "values": {"has_imaginary_modes": false, "highest_frequency_cm-1": 318, "optical_frequencies_at_gamma_cm-1": [24, 24, 25, 25, 31, 31, 42, 42, 68, 78, 118, 138, 170, 170, 171, 171, 174, 174, 176, 176, 176, 190, 195, 203, 267, 267, 304], "highest_longitudinal_frequency_at_gamma_cm-1": 318, "frequencies_at_zone_boundary_cm-1": {"q = (0, 0, 3/2)": [14, 14, 15, 15, 29, 29, 30, 30, 36, 40, 42, 42, 97, 109, 142, 170, 170, 171, 171, 174, 174, 176, 176, 188, 196, 202, 207, 267, 267, 318], "q = (1/2, 0, 1/2)": [32, 33, 38, 38, 40, 44, 49, 56, 71, 73, 120, 122, 136, 145, 162, 172, 178, 178, 179, 180, 180, 183, 186, 189, 189, 192, 193, 260, 270, 293], "q = (0, 1/2, 1)": [33, 36, 38, 40, 40, 42, 46, 55, 71, 73, 121, 124, 132, 146, 162, 172, 178, 178, 179, 180, 180, 183, 186, 188, 190, 192, 193, 260, 270, 293]}, "dispersion_cm-1": {"(ζ, 0, 0)": {"ζ = 0": [0, 0, 0, 24, 24, 25, 25, 31, 31, 42, 43, 68, 78, 118, 138, 170, 171, 171, 174, 174, 176, 177, 177, 190, 195, 198, 203, 267, 281, 304], "ζ = 3/4*": [25, 30, 30, 37, 37, 38, 43, 60, 62, 71, 84, 100, 112, 117, 142, 172, 175, 176, 178, 178, 179, 181, 183, 188, 190, 193, 199, 263, 281, 292], "ζ = 3/2": [33, 36, 38, 40, 40, 42, 46, 55, 71, 73, 121, 124, 132, 146, 162, 172, 178, 178, 179, 180, 180, 183, 186, 188, 190, 192, 193, 260, 270, 293]}, "(ζ, ζ, 0)": {"ζ = 0": [0, 0, 0, 24, 24, 25, 25, 31, 31, 42, 43, 68, 78, 118, 138, 170, 171, 171, 174, 174, 176, 177, 177, 190, 195, 198, 203, 267, 281, 304], "ζ = 1/3*": [36, 36, 38, 46, 58, 72, 72, 74, 76, 111, 121, 121, 123, 138, 159, 165, 172, 172, 173, 181, 185, 186, 187, 192, 192, 193, 194, 264, 273, 279], "ζ = 1/2": [33, 36, 38, 40, 40, 42, 46, 55, 71, 73, 121, 124, 132, 146, 162, 172, 178, 178, 179, 180, 180, 183, 186, 188, 190, 192, 193, 260, 270, 293]}, "(0, 0, ζ)": {"ζ = 0": [0, 0, 0, 24, 24, 25, 25, 31, 31, 42, 42, 68, 78, 118, 140, 170, 170, 171, 171, 174, 174, 177, 177, 189, 194, 203, 207, 267, 267, 318], "ζ = 3/4*": [7, 7, 19, 20, 20, 28, 28, 30, 30, 42, 42, 56, 89, 114, 141, 170, 170, 171, 171, 174, 174, 177, 177, 188, 195, 203, 207, 267, 267, 318], "ζ = 3/2": [14, 14, 15, 15, 29, 29, 30, 30, 36, 40, 42, 42, 97, 109, 142, 170, 170, 171, 171, 174, 174, 176, 176, 188, 196, 202, 207, 267, 267, 318]}}, "density_of_states": {"bin_width_cm-1": 20, "percent_of_modes": [1, 13, 12, 7, 3, 5, 6, 3, 17, 23, 1, 0, 0, 6, 4, 0]}, "mean_frequency_cm-1": 137, "mean_frequency_by_element_cm-1": {"Mg": 243, "Cd": 101, "Se": 145}, "debye_temperature_of_the_mean_frequency_K": 263, "widest_gap_cm-1": 53, "branch_groups": [{"branches": 27, "range_cm-1": [0, 207], "kinetic_energy_percent": {"Se": 54, "Cd": 44}}, {"branches": 3, "range_cm-1": [260, 318], "kinetic_energy_percent": {"Mg": 82, "Se": 17}}], "zero_point_energy_meV_per_atom": 25.5, "vibrational_free_energy_meV_per_atom": {"50 K": 24, "100 K": 17, "200 K": -9, "298 K": -46, "600 K": -204, "1000 K": -473}, "vibrational_entropy_J_per_K_mol_atoms": {"50 K": 7.8, "100 K": 17.5, "200 K": 31.7, "298 K": 41.0, "600 K": 58.0, "1000 K": 70.7}, "isochoric_heat_capacity_J_per_K_mol_atoms": {"50 K": 10.2, "100 K": 17.7, "200 K": 22.6, "298 K": 23.8, "600 K": 24.7, "1000 K": 24.8}, "isochoric_specific_heat_at_298_K_J_per_g_K": 0.274, "mean_on_site_force_constant_N_per_m": {"Mg": 93, "Cd": 92, "Se": 116}, "rms_displacement_along_one_axis_at_298_K_Å": {"Mg": 0.133, "Cd": 0.153, "Se": 0.133}, "rms_displacement_along_one_axis_at_0_K_Å": {"Mg": 0.062, "Cd": 0.048, "Se": 0.047}, "rms_displacement_by_axis_at_298_K_Å": {"Mg": {"c": 0.138, "perpendicular to c": 0.131}, "Cd": {"c": 0.157, "perpendicular to c": 0.151}, "Se": {"c": 0.136, "perpendicular to c": 0.132}}}, "structure": {"cell": {"a": 4.292, "c": 52.504}, "sites": [["Mg", "3a", 0, 0, 0], ["Cd", "3a", 0, 0, 0.1998], ["Cd", "3a", 0, 0, 0.3982], ["Cd", "3a", 0, 0, 0.6005], ["Cd", "3a", 0, 0, 0.7991], ["Se", "3a", 0, 0, 0.1495], ["Se", "3a", 0, 0, 0.3478], ["Se", "3a", 0, 0, 0.5503], ["Se", "3a", 0, 0, 0.7488], ["Se", "3a", 0, 0, 0.9512]], "relaxed_in": "r²SCAN+rVV10", "starting_structure": "a calculated one from the Alexandria database"}, "ground_state": {"method": "r²SCAN+rVV10", "program": "dft", "energy_above_hull_meV_per_atom": 7, "magnetic_order": "none"}, "notes_on_the_results": {"notes": ["For the interpolation, each force constant, apart from the dipoles' part, which is summed by Ewald's method, is shared among its pair's periodic images, with weights that fall as the seventh power of their distance, and the shares are then adjusted to meet Born and Huang's conditions of rotational invariance and zero stress. That leaves the modes at the superlattice's own wavevectors as they were calculated.", "The zone's boundary is listed only where a wave doubles the cell. The softest mode there has 59% of its kinetic energy on Cd and 40% on Se, and moves the atoms mostly perpendicular to c.", "The dispersion's lines are in the reciprocal axes of the conventional cell, and run from Γ up to the wave that doubles the primitive cell. A point with * is interpolated, which is least sure for the lowest branches, and can make a real mode imaginary, or an imaginary one real. At ζ = 0 the longitudinal modes have their shift for that direction. On a superlattice under 10 Å across, a low mode with * can be off by half or more, as one was in our test of HfVGe."]}, "run_times": {"this_property": ["r²SCAN+rVV10 single point (10 atoms, 128 k-points): 56 s on 4 vCPUs (Intel Xeon).", "r²SCAN+rVV10 single point, 70 runs: from 15 s (10 atoms, 128 k-points) to 47 s (20 atoms, 64 k-points) on 16 vCPUs, summing to 35 min.", "r²SCAN DFPT permittivity and Born charges with their ground state (10 atoms, 100 k-points, 675-point k-mesh for the density and further k-points of its own for the field's response): 94 s on 16 vCPUs (AMD EPYC).", "phonopy, phonon spectrum and thermal properties from given force constants (10 atoms): 3 s on 4 vCPUs (Intel Xeon).", "phonopy, phonon spectrum and thermal properties from given force constants (10 atoms): 8 s on 1 vCPU (Intel Xeon).", "phonopy, phonon density of states from given force constants (10 atoms): 3 s on 1 vCPU (Intel Xeon).", "phonopy, phonon dispersion from given force constants (10 atoms): 1 s on 1 vCPU (Intel Xeon).", "Together these used 9.7 vCPU-hours."]}}